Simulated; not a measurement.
{"formula": "IrCu2Zn", "space_group": "I-4m2", "property": "plasma frequency and Fermi velocity", "method": {"name": "r²SCAN", "program": "The DFT code and BoltzTraP2 26.3.1", "known_error": "In our tests on 28 metals, its plasma frequencies missed the measured ones by 13% in the median and were mostly too high, most of all in the magnets Fe and FeSn, at 1.7 and 2.6 times the measured."}, "notes": ["BoltzTraP2 interpolated the bands from 330 irreducible k-points. The sums over the Fermi surface are at 300 K, without spin–orbit coupling. The plasma frequency is Drude's, unscreened. All electrons are taken to have one mean free path λ, which isn't calculated. Correlations that make electrons heavier are left out."], "caution": "The crystal's structure or ground state is in some doubt; see the notes after the results.", "values": {"plasma_frequency_eV": 5.49, "rms_fermi_velocity_1e5_m_per_s": 5.64, "resistivity_times_mean_free_path_1e-16_ohm_m2": 9.68, "lowest_plasma_frequency_eV": 5.4, "highest_plasma_frequency_eV": 5.66, "resistivity_times_mean_free_path_along_best_axis_1e-16_ohm_m2": 9.06, "resistivity_times_mean_free_path_along_worst_axis_1e-16_ohm_m2": 10.0}, "structure": {"cell": {"a": 3.786, "c": 7.078}, "sites": [["Ir", "2a", 0, 0, 0], ["Cu", "2b", 0, 0, 0.5], ["Cu", "2c", 0, 0.5, 0.25], ["Zn", "2d", 0, 0.5, 0.75]], "relaxed_in": "r²SCAN", "starting_structure": "a calculated one from the Alexandria database"}, "ground_state": {"method": "r²SCAN", "program": "dft", "energy_above_hull_meV_per_atom": 70, "magnetic_order": "none"}, "notes_on_the_results": {"notes": ["The plasma frequency is 5.40 eV in the ab plane and 5.66 along c, with a root mean square of 5.49. On their own k-mesh, these sums have 0.46 states per eV and atom at the Fermi level.", "The resistivity times λ is 10.0 × 10⁻¹⁶ Ω m² in the ab plane and 9.06 along c, with a harmonic mean of 9.68.", "The remaining notes are on the crystal's structure and ground state.", "Another structure of this formula, one from Alexandria in space group P4/mmm, lies 54 meV per atom below the crystal."]}, "run_times": {"this_property": ["r²SCAN single point with band energies, 3 runs (4 atoms, 864 k-points): from 14 s (bands at 163 k-points) to 21 s (bands at 320 k-points) on 4 vCPUs (Intel Xeon), summing to 55 s.", "BoltzTraP2, band interpolation and Boltzmann transport, 2 runs (4 atoms, 5 bands): 12 s (163 irreducible k-points) and 12 s (330 irreducible k-points) on 4 vCPUs (Intel Xeon).", "Together these used 5.3 vCPU-minutes."]}}